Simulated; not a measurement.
{"material": "Fm-3m Co₂MnGe(110) on Pm-3m YZn(110)", "family": "joints between two conductors", "design": {"substrate": "YZn", "film": "Co2MnGe", "fit": 1}, "method": "One abrupt interface between two stoichiometric slabs in vacuum, at 0 K, with the film strained to the substrate. Indices are on the axes of each space group's standard setting. Each crystal was relaxed beforehand in r²SCAN+rVV10 in VASP. The learned potential PET-MAD ranked its faces and endings, and with D3 chose the arrangement, and but for magnetic metals and some other magnets set the film's thinning and inner displacements and each slab's far face, which DFT holds as they are. r²SCAN+rVV10 in our DFT code (PAW, 480 eV, dipole correction) relaxed up to 6 Å on each side of the interface, and the same atoms of each slab alone, for up to three pairs of endings. The values are those of the pair with the highest work of separation less the cost of its two cuts, which is the potential's less what the bare slabs gain in DFT.", "check_against_measurements": {"summary": "The works were compared with published values for 30 pairs. The 6 pairs of solid elements, whose values rest on estimated surface energies, were 0.27 J/m² off (root mean square), but the 24 of a metal on a carbide, nitride or boride, mostly measured as liquid drops and then raised by 28% (the median by which the solid metals' calculated surface energies exceed their liquids' measured surface tensions), were 1.3 J/m² too high on average, and their differences hardly beat predicting none (1.15 against 1.26 J/m²). The work functions of 41 faces, nearly all of elements, were 0.31 eV off, and 0.11 eV too low on average. Works between other compounds, and the distance, are unchecked. About a fifth of the library was added after this comparison: most of its magnets, ordered alloys and semimetals, every crystal of over 24 atoms, and those with Pr, Nd or a noble gas.", "properties": {"work of separation": {"bar": "missed, with an error in a change of 1.18 J/m², against a bar of 0.45 and 1.44 for predicting no change", "least_change_taken_as_resolved": "1.45 J/m²"}, "contact potential": {"bar": "missed, with an error in a change of 0.41 eV, against a bar of 0.30 and 0.82 for predicting no change", "least_change_taken_as_resolved": "0.45 eV"}}}, "warnings": ["r²SCAN often makes a magnetic metal's moments too large, as it may Co₂MnGe's.", "Nothing tests how far the two crystals would react in time, or whether this interface could be grown. Other faces, endings or oxygen contents can give very different values."], "substrate": {"formula": "YZn", "space_group": "Pm-3m", "lattice_lengths_A": [3.553, 3.553, 3.553], "face": "(110)", "cells_in_the_ending": 1, "outer_planes_before_relaxing": "YZn, YZn at 2.5 Å", "on_the_relaxed_bare_face": "each element's outermost atom lies at a depth of 0.0 Å for Y and 0.0 Å for Zn", "bare_work_function_eV": 3.75}, "film": {"formula": "Co2MnGe", "space_group": "Fm-3m", "lattice_lengths_A": [5.669, 5.669, 5.669], "face": "(110)", "cells_in_the_ending": 1, "outer_planes_before_relaxing": "Co₂MnGe, Co₂MnGe at 2.0 Å", "on_the_relaxed_bare_face": "each element's outermost atom lies at a depth of 0.0 Å for Co, 0.0 Å for Mn and 0.1 Å for Ge", "note": "The lattice lengths are the unstrained crystal's, and the bare levels the strained film's.", "bare_work_function_eV": 4.67}, "fit": "3 cells of Co₂MnGe(110) on 4 of YZn(110), with [1-1-2] along [001], in 71.4 Å² and 112 atoms; the film is strained by +2.3% and +2.3% in the plane and −2.6% along its normal", "values": {"work_of_separation_J_per_m2": 2.9, "shortest_distance_across_A": 2.42, "contact_potential_eV": 0.92}, "standard_errors": {}, "definitions": {"work_of_separation_J_per_m2": "The energy to part the interface into two relaxed slabs, with the film still strained.", "shortest_distance_across_A": "The shortest distance between an atom of the substrate and one of the film.", "contact_potential_eV": "The film's work function less the substrate's, on the bare faces that join."}, "search": ["the learned potential PET-MAD, with D3's dispersion, relaxed 32 placings, and has a work of separation of 3.10 J/m² for this one", "YZn ends, before relaxing and in one cell of its face, in YZn, YZn at 2.5 Å", "Co₂MnGe ends, before relaxing and in one cell of its face, in Co₂MnGe, Co₂MnGe at 2.0 Å", "the potential has no spin, and was given Ni in place of Co and Cr in place of Mn", "in the search, magnetic Co₂MnGe kept its bulk's structure throughout"], "other_endings": [], "bonding": "shortest distance across 2.42 Å (Co–Zn, the film's atom first); contacts within 1.17 times their covalent radii and 0.7 Å of both atoms' shortest: Co–Zn 7.0 per nm² at 2.42–2.76 Å, Co–Y 8.4 per nm² at 2.56–3.17 Å, Mn–Zn 5.6 per nm² at 2.57–3.04 Å, Ge–Zn 2.8 per nm² at 2.76–2.79 Å, Ge–Y 5.6 per nm² at 2.79–3.15 Å, Mn–Y 4.2 per nm² at 2.82–3.32 Å", "magnetism": ["bulk Co₂MnGe is ferromagnetic, with 1.0 µB on Co and 3.2 µB on Mn and 5.0 µB for each formula unit, which came lowest from 10 collinear starts in VASP's r²SCAN before it was relaxed, by 159 meV for each magnetic atom; longer and non-collinear orders weren't tried, and the real crystal's may differ", "in our DFT code's spheres, which differ from VASP's, its magnetic atoms nearest the interface have 0.9 to 1.4 µB on Co and 3.4 to 3.5 µB on Mn, against 1.5 µB on Co and 3.7 µB on Mn at the bare face; inside the slab they have 1.0 to 1.1 µB on Co and 3.2 µB on Mn", "with spins started as in the bulk, the joined cell has 99.5 µB, and its parts 102.1"], "moments_of_the_structures_atoms_bohr_magnetons": [0.03, 0.01, 0.02, -0.01, 0.01, -0.0, -0.02, 0.0, -0.05, -0.02, 0.16, 0.01, 0.03, 0.02, 0.01, 0.0, 0.01, -0.0, -0.09, -0.0, 0.03, 0.03, 0.02, -0.0, 0.01, 0.0, -0.02, 0.01, -0.05, -0.02, 0.17, 0.03, 0.03, -0.0, 0.01, 0.0, -0.0, -0.0, -0.07, -0.03, 1.52, 1.52, 3.61, -0.06, 1.11, 1.1, 3.18, -0.04, 1.05, 1.06, 3.2, -0.05, 1.04, 1.07, 3.2, -0.05, 1.19, 1.11, 3.14, -0.04, 1.27, 0.92, 3.41, -0.03, 1.52, 1.52, 3.6, -0.06, 1.1, 1.11, 3.18, -0.04, 1.08, 1.07, 3.2, -0.05, 1.08, 1.06, 3.17, -0.05, 1.12, 1.13, 3.28, -0.04, 1.17, 1.23, 3.52, -0.02, 1.52, 1.52, 3.6, -0.06, 1.11, 1.1, 3.19, -0.04, 1.04, 1.05, 3.2, -0.04, 1.06, 1.11, 3.16, -0.05, 1.13, 1.05, 3.22, -0.05, 1.07, 1.35, 3.38, -0.04], "structure": {"cell_A": [[7.106, 0.0, 0.0], [0.0, 10.049, 0.0], [0.0, 0.0, 35.84]], "symbols": "Y Zn Y Zn Y Zn Y Zn Y Zn Y Zn Y Zn Y Zn Y Zn Y Zn Y Zn Y Zn Y Zn Y Zn Y Zn Y Zn Y Zn Y Zn Y Zn Y Zn Co Co Mn Ge Co Co Mn Ge Co Co Mn Ge Co Co Mn Ge Co Co Mn Ge Co Co Mn Ge Co Co Mn Ge Co Co Mn Ge Co Co Mn Ge Co Co Mn Ge Co Co Mn Ge Co Co Mn Ge Co Co Mn Ge Co Co Mn Ge Co Co Mn Ge Co Co Mn Ge Co Co Mn Ge Co Co Mn Ge", "substrate_atoms": 40, "positions_from_the_learned_potential_A": [[7.1, 10.04, 6.82], [1.77, 2.51, 6.88], [0.0, 2.51, 9.32], [1.78, 10.05, 9.27], [0.0, 0.0, 11.81], [1.78, 2.51, 11.81], [7.1, 2.48, 14.25], [1.83, 0.01, 14.33], [0.01, 0.33, 16.82], [2.03, 2.52, 16.95], [7.1, 5.02, 6.82], [1.77, 7.53, 6.88], [0.0, 7.53, 9.32], [1.78, 5.02, 9.27], [0.0, 5.02, 11.81], [1.78, 7.54, 11.81], [0.0, 7.58, 14.37], [1.77, 5.02, 14.28], [6.97, 4.8, 16.7], [1.48, 7.69, 16.95], [3.55, 10.04, 6.82], [5.33, 2.51, 6.88], [3.56, 2.51, 9.32], [5.33, 10.05, 9.27], [3.55, 0.0, 11.81], [5.33, 2.51, 11.81], [3.55, 2.53, 14.41], [5.31, 0.01, 14.26], [3.67, 9.71, 16.86], [4.83, 2.54, 17.07], [3.55, 5.02, 6.82], [5.33, 7.53, 6.88], [3.56, 7.53, 9.32], [5.33, 5.02, 9.27], [3.55, 5.02, 11.81], [5.33, 7.54, 11.81], [3.55, 7.53, 14.24], [5.31, 5.04, 14.22], [3.59, 5.37, 16.83], [5.97, 7.49, 17.14], [1.94, 8.53, 29.02], [4.31, 6.85, 29.02], [4.31, 9.37, 29.02], [1.94, 0.99, 29.02], [5.5, 8.53, 27.06], [3.13, 0.15, 27.06], [0.76, 9.37, 27.06], [3.13, 7.69, 27.06], [1.94, 8.53, 25.11], [4.31, 6.85, 25.11], [4.31, 9.37, 25.11], [1.94, 0.99, 25.11], [5.5, 8.53, 23.16], [3.13, 0.15, 23.16], [0.76, 9.37, 23.16], [3.13, 7.69, 23.16], [1.94, 8.53, 21.21], [4.31, 6.85, 21.21], [4.31, 9.37, 21.21], [1.94, 0.99, 21.21], [5.5, 8.53, 19.25], [3.13, 0.15, 19.25], [0.76, 9.37, 19.25], [3.13, 7.69, 19.25], [4.31, 1.83, 29.02], [6.68, 0.15, 29.02], [6.68, 2.67, 29.02], [4.31, 4.34, 29.02], [0.76, 1.83, 27.06], [5.5, 3.5, 27.06], [3.13, 2.67, 27.06], [5.5, 0.99, 27.06], [4.31, 1.83, 25.11], [6.68, 0.15, 25.11], [6.68, 2.67, 25.11], [4.31, 4.34, 25.11], [0.76, 1.83, 23.16], [5.5, 3.5, 23.16], [3.13, 2.67, 23.16], [5.5, 0.99, 23.16], [4.31, 1.83, 21.21], [6.68, 0.15, 21.21], [6.68, 2.67, 21.21], [4.31, 4.34, 21.21], [0.76, 1.83, 19.25], [5.5, 3.5, 19.25], [3.13, 2.67, 19.25], [5.5, 0.99, 19.25], [6.68, 5.18, 29.02], [1.94, 3.5, 29.02], [1.94, 6.02, 29.02], [6.68, 7.69, 29.02], [3.13, 5.18, 27.06], [0.76, 6.85, 27.06], [5.5, 6.02, 27.06], [0.76, 4.34, 27.06], [6.68, 5.18, 25.11], [1.94, 3.5, 25.11], [1.94, 6.02, 25.11], [6.68, 7.69, 25.11], [3.13, 5.18, 23.16], [0.76, 6.85, 23.16], [5.5, 6.02, 23.16], [0.76, 4.34, 23.16], [6.68, 5.18, 21.21], [1.94, 3.5, 21.21], [1.94, 6.02, 21.21], [6.68, 7.69, 21.21], [3.13, 5.18, 19.25], [0.76, 6.85, 19.25], [5.5, 6.02, 19.25], [0.76, 4.34, 19.25]], "relaxed_positions_A": [[7.1, 10.04, 6.82], [1.77, 2.51, 6.88], [0.0, 2.51, 9.32], [1.78, 10.05, 9.27], [0.0, 0.0, 11.81], [1.78, 2.51, 11.81], [7.11, 2.51, 14.24], [1.84, 0.02, 14.38], [-0.08, 0.33, 16.78], [1.98, 2.39, 16.85], [7.1, 5.02, 6.82], [1.77, 7.53, 6.88], [0.0, 7.53, 9.32], [1.78, 5.02, 9.27], [0.0, 5.02, 11.81], [1.78, 7.54, 11.81], [0.02, 7.54, 14.38], [1.81, 5.02, 14.34], [7.09, 4.7, 16.81], [1.5, 7.57, 16.9], [3.55, 10.04, 6.82], [5.33, 2.51, 6.88], [3.56, 2.51, 9.32], [5.33, 10.05, 9.27], [3.55, 0.0, 11.81], [5.33, 2.51, 11.81], [3.57, 2.53, 14.39], [5.28, 0.0, 14.28], [3.64, 9.72, 16.98], [4.87, 2.51, 17.01], [3.55, 5.02, 6.82], [5.33, 7.53, 6.88], [3.56, 7.53, 9.32], [5.33, 5.02, 9.27], [3.55, 5.02, 11.81], [5.33, 7.54, 11.81], [3.59, 7.53, 14.34], [5.33, 5.02, 14.29], [3.62, 5.26, 16.96], [6.01, 7.52, 17.2], [1.78, 8.52, 29.13], [4.15, 6.84, 29.13], [4.15, 9.36, 29.13], [1.78, 0.98, 29.13], [5.33, 8.52, 27.18], [2.96, 0.14, 27.18], [0.59, 9.36, 27.18], [2.96, 7.68, 27.18], [1.78, 8.52, 25.22], [4.15, 6.84, 25.22], [4.15, 9.36, 25.22], [1.78, 0.98, 25.22], [5.33, 8.51, 23.24], [2.95, 0.14, 23.24], [0.58, 9.35, 23.24], [2.96, 7.67, 23.26], [1.77, 8.5, 21.28], [4.13, 6.85, 21.28], [4.14, 9.35, 21.28], [1.74, 1.0, 21.29], [5.25, 8.58, 19.23], [2.9, 0.15, 19.4], [0.59, 9.23, 19.28], [2.96, 7.68, 19.28], [4.15, 1.82, 29.13], [6.52, 0.14, 29.13], [6.52, 2.66, 29.13], [4.15, 4.33, 29.13], [0.59, 1.82, 27.18], [5.33, 3.49, 27.18], [2.96, 2.66, 27.18], [5.33, 0.98, 27.18], [4.15, 1.82, 25.22], [6.52, 0.14, 25.22], [6.52, 2.66, 25.22], [4.15, 4.33, 25.22], [0.59, 1.81, 23.24], [5.33, 3.48, 23.23], [2.98, 2.64, 23.26], [5.32, 0.97, 23.23], [4.15, 1.82, 21.23], [6.51, 0.12, 21.24], [6.51, 2.63, 21.23], [4.16, 4.32, 21.25], [0.67, 1.77, 19.18], [5.38, 3.59, 19.2], [3.03, 2.7, 19.17], [5.34, 1.01, 19.27], [6.52, 5.17, 29.13], [1.78, 3.49, 29.13], [1.78, 6.01, 29.13], [6.52, 7.68, 29.13], [2.96, 5.17, 27.18], [0.59, 6.84, 27.18], [5.33, 6.01, 27.18], [0.59, 4.33, 27.18], [6.52, 5.17, 25.22], [1.78, 3.49, 25.22], [1.78, 6.01, 25.22], [6.52, 7.68, 25.22], [2.96, 5.15, 23.26], [0.55, 6.85, 23.27], [5.31, 6.0, 23.26], [0.59, 4.32, 23.26], [6.49, 5.17, 21.3], [1.82, 3.46, 21.31], [1.74, 6.03, 21.35], [6.5, 7.67, 21.23], [2.85, 5.23, 19.4], [0.64, 6.7, 19.18], [5.33, 6.03, 19.29], [0.63, 4.24, 19.48]], "largest_force_eV_per_A": 0.079}, "run_times": ["structure search with the learned potential PET-MAD and D3 (112 atoms): 126 s on 16 vCPUs (AMD EPYC).", "r²SCAN+rVV10 relaxation of a slab in our DFT code, 3 runs (40 to 112 atoms): 57 to 1,811 s each on 16 vCPUs (AMD EPYC, Intel Xeon).", "r²SCAN+rVV10 single point of a slab in our DFT code, 2 runs (72 to 112 atoms): 261 to 1,121 s each on 60 vCPUs (Intel Xeon).", "r²SCAN+rVV10 single point of a slab in our DFT code (40 atoms): 56 s on 16 vCPUs (Intel Xeon)."]}